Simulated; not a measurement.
{"formula": "Ag2ZnSiSe4", "space_group": "I-4", "property": "point defect", "of": {"defect": "Al on Si's site"}, "method": {"name": "r²SCAN supercell at one k-point, searched from several starting structures in PBEsol, corrected for its size, and set against HSE06's band edges", "program": "VASP 6.6.1, with our DFT code for the band edges and the permittivity, and pydefect 0.10.1 for the correction", "known_error": "Twenty-four acceptors' levels were 0.26 eV from measured ones on average, and mostly too deep; formation energies were 0.5 eV off for Schottky and Frenkel pairs, nearly all in halides, and a like calculation of neutral oxygen vacancies was 0.8 eV off."}, "notes": ["Charges from +1 to −1 were calculated, in a supercell of 48 atoms whose images lie 10.9 Å apart. There, at one mean-value k-point, away from Γ, VASP relaxed seven defect structures with PBEsol, and then, with r²SCAN, the best at each charge that the defect held. A relaxation stops, often at its first step in the second functional, once it is predicted to gain under 4 meV more in the first or 8 meV in the second, and that gain is counted. One that runs out of steps may have up to 50 meV left. The size correction (after Kumagai and Oba) uses a static permittivity of 9.5 to 10.0 by axis.", "The remaining notes are on the crystal's structure and ground state.", "r²SCAN puts Cu's and Ag's filled d levels too high, so such a compound's gap is typically 0.6 to 1.1 eV too narrow, and can close."], "caution": "Some of these results are doubtful; see the notes after them.", "structure": {"cell": {"a": 5.981, "c": 10.79}, "sites": [["Ag", "2a", 0, 0, 0], ["Ag", "2c", 0, 0.5, 0.25], ["Zn", "2b", 0, 0, 0.5], ["Si", "2d", 0, 0.5, 0.75], ["Se", "8g", 0.2096, 0.2645, 0.6295]], "relaxed_in": "r²SCAN", "starting_structure": "a calculated one, made by putting other elements into a structure from the Materials Project or the Crystallography Open Database and relaxing it with the learned potential PET-OMat"}, "values": {"host_band_gap_eV": 1.97, "stable_charges": [0, -1], "transition_levels": [{"charges": "0/-1", "above_valence_band_eV": 0.19, "below_conduction_band_eV": 1.78, "kind": "probably a shallow acceptor"}], "formation_energy_with_fermi_level_at_valence_band_top_eV": {"0": 0.89, "-1": 1.08}, "formation_energy_with_fermi_level_in_mid_gap_eV": 0.1, "growth_for_these_energies": {"favours_the_defect": "most", "chemical_potentials_from_elements_at_0_K_eV": {"Al": -2.69, "Si": -1.58}, "in_equilibrium_with": ["the phases into which the crystal would decompose, in its place", "elemental Se", "solid ZnSe from the Materials Project", "solid Ag₈SiSe₆ from Alexandria", "solid AgAlSe₂ from the Materials Project"]}, "unpaired_electrons": {"0": 1, "-1": 0}}, "ground_state": {"method": "r²SCAN", "program": "our DFT code", "energy_above_hull_meV_per_atom": 6, "magnetic_order": "none"}, "notes_on_the_results": {"notes": ["Aligned by the mean electrostatic potential, HSE06's valence-band top lies 0.38 eV below r²SCAN's, and its conduction-band bottom 0.21 eV above r²SCAN's, whose gap is 1.38 eV with the supercell's settings. Unless it is said below, a deep level stays put while those edges move, so its depth changes by that edge's shift.", "At a charge of 0 the hole has a wide orbital made of the band's own states, so that hole's energy is counted from the valence-band top, and moves with it from r²SCAN to HSE06.", "At a charge of −1, it has 4 Se at 2.37 Å, where Si had 4 Se at 2.29 Å. At a charge of 0, with one unpaired electron, it has 4 Se at 2.38 Å, where Si had 4 Se at 2.29 Å.", "These energies put the crystal 6 meV per atom above its competing phases of other formulas, which is within the functional's error, so it is taken as level with them, which narrows the chemical potentials' range or fixes them.", "The following capture's numbers are only for information, and aren't settled, since a carrier has a wide orbital, which so small a cell confines. At a charge of 0 the defect can capture an electron from the conduction-band bottom, which frees 1.78 eV. The atoms then move, by 0.8 amu^½ Å in mass-weighted distance, and give 0.07 eV to phonons, so the emission peaks at 1.71 eV. Of that relaxation, 0.06 eV is the correction for the cell's size, mostly for the ions' polarisation beyond it. The motion and its forces are only those within the cell. They relax too little within the cell for the phonons' energy to be told from noise, but by a classical estimate the band is 0.14 eV wide at half its height at 300 K. As it came, that energy is 25 meV, for a Huang–Rhys factor of 2.7, which is only for information. The two states' parabolas cross 10.6 eV up, which is the classical barrier to capture without light. Any error in HSE06's gap passes into these energies.", "With the Fermi level at the valence-band top, the formation energy is 1.01 eV at a charge of +1. By these runs that charge is never stable, and in a larger cell the defect may not keep it.", "With the Fermi level less than 0.89 eV below the conduction-band bottom its energy is below zero, so it would form until it had pushed the Fermi level back.", "The level (0/−1) is probably shallow, since nearly all of its depth is the correction for the cell's size. Only the nearest neighbours are listed, so longer bonds may be left out."]}, "run_times": {"this_property": ["Our DFT code, r²SCAN single point (8 atoms, 4×4×4 k-mesh): 10 s on 4 vCPUs (AMD EPYC).", "Our DFT code, HSE06 single point with band energies (8 atoms, 75 k-points, bands at 2 k-points): 57 s on 16 vCPUs (AMD EPYC).", "Our DFT code, r²SCAN single point with band energies (8 atoms, 5×5×5 k-mesh, bands at 4 k-points): 11 s on 4 vCPUs (AMD EPYC).", "Our DFT code, r²SCAN DFPT Γ-point phonons, permittivity and Born charges with their ground state (8 atoms, 128 k-points, further k-points of its own for the field's response): 70 s on 16 vCPUs (AMD EPYC).", "pydefect, finite-size charge corrections, 9 runs: 1 to 2 s each on 4 vCPUs, summing to 16 s.", "Its runs, timed or not, include those on the perfect crystal, and any on an element, but not those behind its hull of competing phases."]}}